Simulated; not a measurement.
{"material": "amorphous Co₆₀P₂₀Zr₁₅Si₅", "nominal_atomic_percent": {"Co": 60.0, "P": 20.0, "Si": 5.0, "Zr": 15.0}, "how_its_cells_were_made": "The learned potential PET-OMat-S 1.0 cooled 4 melts of about 100 atoms (starting temperature 1800 to 2100 K) at 20 to 23 K/ps, with its pressure corrected to DFT's, to 45% of their starting temperature, and then to 300 K in a few ps. VASP, in r²SCAN at one k-point, with collinear spin from a ferromagnetic start, then relaxed each glass's atoms and volume at 0 K. So fast a quench leaves more disorder than a real glass has, and the composition may really crystallise or unmix.", "cell": "Number 2 of 2. One cell's values scatter about the glass's.", "atoms_in_the_cell": {"Co": 60, "P": 20, "Si": 5, "Zr": 15}, "structure": {"method": "A learned potential's quench, relaxed in r²SCAN by VASP.", "cubic_cell_side_angstrom": 10.789, "positions_angstrom": {"Co": [[4.46, 9.69, 0.77], [0.74, 3.99, 0.93], [7.67, 4.89, 1.77], [6.97, 7.34, 1.36], [9.38, 8.54, 0.88], [1.31, 3.84, 7.63], [4.38, 1.27, 0.02], [0.63, 8.18, 1.98], [5.21, 10.42, 7.11], [2.05, 4.36, 9.76], [3.21, 8.42, 9.06], [8.3, 1.17, 1.84], [7.82, 1.58, 4.25], [0.46, 2.65, 9.52], [4.0, 2.7, 1.95], [2.14, 5.15, 5.85], [6.91, 6.69, 5.49], [1.17, 7.02, 4.08], [1.94, 1.97, 0.5], [9.79, 1.01, 8.42], [8.25, 1.84, 6.66], [8.9, 10.65, 10.51], [0.21, 3.12, 5.66], [7.97, 3.8, 8.23], [7.32, 9.77, 1.57], [5.85, 7.44, 7.57], [5.73, 5.2, 8.89], [0.52, 9.3, 10.64], [7.18, 1.04, 8.59], [5.02, 7.56, 4.09], [3.59, 6.13, 10.36], [0.46, 6.93, 6.28], [9.29, 8.55, 9.12], [2.09, 10.56, 5.58], [4.45, 7.24, 1.46], [2.8, 2.2, 9.07], [4.7, 5.08, 2.66], [4.56, 10.18, 4.91], [9.54, 5.22, 6.89], [5.51, 7.71, 10.01], [7.36, 10.35, 5.66], [3.58, 4.22, 7.93], [2.33, 6.29, 1.92], [2.54, 10.65, 9.83], [6.98, 9.26, 8.46], [4.39, 3.63, 10.24], [5.92, 3.3, 7.06], [5.06, 10.21, 9.42], [1.32, 1.2, 7.62], [7.44, 8.4, 3.76], [10.27, 4.74, 9.3], [6.24, 2.79, 0.9], [3.25, 1.14, 3.79], [9.97, 8.86, 3.65], [5.32, 3.04, 4.1], [10.71, 5.68, 2.55], [2.59, 8.4, 0.55], [4.87, 1.7, 8.39], [1.87, 6.25, 8.2], [9.06, 6.28, 4.43]], "P": [[4.03, 6.46, 8.18], [5.59, 8.81, 2.47], [7.23, 5.6, 7.26], [7.5, 8.72, 10.47], [1.15, 1.6, 4.26], [9.6, 4.93, 0.76], [0.0, 5.1, 4.85], [9.93, 3.03, 7.65], [3.22, 6.37, 4.03], [2.99, 4.39, 1.02], [0.36, 0.58, 10.02], [6.02, 8.66, 5.78], [3.08, 0.53, 1.66], [7.3, 2.96, 2.71], [0.68, 8.87, 5.25], [6.38, 3.04, 9.48], [8.66, 10.3, 7.57], [3.08, 10.54, 7.64], [8.44, 10.42, 3.47], [10.35, 6.81, 8.25]], "Si": [[8.9, 7.04, 2.4], [6.68, 0.64, 0.11], [5.83, 5.45, 0.45], [6.07, 1.45, 5.75], [6.72, 6.06, 3.43]], "Zr": [[4.83, 5.22, 5.76], [3.16, 8.08, 6.2], [5.64, 0.68, 2.82], [9.96, 3.13, 2.98], [0.68, 6.7, 10.6], [0.03, 0.18, 1.93], [8.09, 6.25, 9.75], [3.3, 2.26, 6.15], [2.83, 9.11, 3.19], [8.85, 8.05, 6.34], [2.21, 3.94, 3.5], [0.68, 9.33, 7.95], [7.82, 3.99, 5.22], [8.86, 2.59, 10.57], [10.07, 0.37, 5.49]]}}, "density": {"method": "The volume that VASP's r²SCAN gave after the learned potential's quench.", "known_error": "Against 31 measured amorphous metals it was 3% high on average, and its root-mean-square error in a change was 9%.", "g_per_cm3": 7.49}}